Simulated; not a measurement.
{"material": "amorphous Er₀.₅Si₀.₅O₁.₀₇N₀.₄₆ on GaN", "family": "amorphous insulators on GaN and silicon carbide", "design": {"channel": "GaN", "host": "Si", "guest": "Er", "share": 0.5, "nitrogen": 0.3}, "what": "one cell of amorphous Er₀.₅Si₀.₅O₁.₀₇N₀.₄₆", "formula": "Er22N20O47Si22", "method": "Quenched from the melt with the learned potential PET-MAD, which also gave the vibrations, and relaxed with its cell in r²SCAN (our DFT code). The gap with vibrations is from one snapshot, so its difference from the gap at rest is noisy. A gap is at Γ. It passes over one filled level for every 20 anions, and up to as many empty ones that are spread over fewer than ten atoms. The optical permittivity is from r²SCAN in VASP.", "check_against_measurements": {"summary": "Barriers for holes were compared with 18 photoemission values from three groups, mostly of simple oxides on GaN. A change of insulator within one group's values was 0.63 eV off, against 1.03 eV for predicting no change, but among the metal oxides alone it was hardly better than predicting no change. Barriers for electrons failed the same check (1.6 eV off, no better than no change), and oxynitrides, the interface's own dipole and the other properties are unchecked.", "properties": {"barrier for holes": {"bar": "missed, with an error in a change of 0.63 eV, where 0.5 was allowed and predicting no change gives 1.03", "least_change_taken_as_resolved": "0.65 eV"}}, "failed": {"barrier for electrons": "an error in a change of 1.63 eV, against a bar of 0.50 and 1.60 for predicting no change"}}, "known_limit": "Against 12 measured cases on GaN and SiC, ten of this method's conduction edges were within about 0.8 eV, as often high as low. MgO's was about 3 eV too low, and that of an oxide of Al and Ti 1.5 eV too high. So a change in the barrier for electrons between insulators was no better than predicting none. Where our DFT code holds a lanthanide's 4f shell in the core, it uses pslibrary's PAW files with an added f projector. That projector was set by agreement with VASP, so a repeat in VASP isn't wholly independent.", "caveats": ["The learned potential treated Er as Y. DFT has Er with its 4f shell in the core, so the edges leave out any 4f levels.", "By our own rule, a cell is partly crystallised if its cations' strongest Bragg peak is over half a perfect crystal's. Glassy ones have 0.15 to 0.4 of it, and some lie between.", "The hybrid's gaps of these glasses can miss those of real films by about 2 eV either way. Silica's is 9.9 eV against a measured 8.9 (Afanas'ev and Stesmans, 2000), and MgO's barriers on GaN are 2.3 eV for holes and 0.1 for electrons, against a measured 1.2 and 2.8 (Supardan and colleagues, 2019)."], "quench_ps": 13.8, "partly_crystallised": false, "density_g_cm3": 5.743, "optical_permittivity_zz": 3.419, "gap_ev": {"r2scan": 3.259, "hse06": 4.122, "dielectric_dependent_pbe0": 5.2, "dielectric_dependent_pbe0_with_vibrations": 4.72}, "cations": {"Er": {"anions_around": 6.227, "median_bond_angstrom": 2.316}, "Si": {"anions_around": 4.0, "median_bond_angstrom": 1.672}}, "largest_force_left_ev_angstrom": 0.06, "structure_from_learned_potential": {"lattice_angstrom": [[11.659, 0.0, 0.0], [0.0, 11.659, 0.0], [0.0, 0.0, 11.659]], "sites_fractional": [["O", 0.7241, 0.6801, 0.2371], ["O", 0.4683, 0.0053, 0.2327], ["O", 0.1645, 0.6235, 0.872], ["Er", 0.243, 0.211, 0.3454], ["N", 0.7319, 0.3476, 0.1927], ["Si", 0.3642, 0.0055, 0.8627], ["Er", 0.599, 0.8243, 0.92], ["O", 0.958, 0.552, 0.9411], ["Si", 0.4718, 0.1439, 0.2647], ["Si", 0.2991, 0.1481, 0.0618], ["O", 0.1817, 0.2406, 0.0546], ["O", 0.7868, 0.9787, 0.3884], ["N", 0.3107, 0.8105, 0.2907], ["N", 0.1234, 0.2625, 0.492], ["O", 0.4225, 0.5054, 0.633], ["Si", 0.9494, 0.4103, 0.9239], ["Er", 0.4676, 0.2645, 0.8135], ["Si", 0.5062, 0.961, 0.6671], ["O", 0.264, 0.9358, 0.7901], ["Si", 0.8674, 0.8171, 0.7828], ["O", 0.0725, 0.1242, 0.6812], ["Er", 0.394, 0.952, 0.4165], ["Er", 0.2383, 0.6173, 0.5423], ["Er", 0.1796, 0.2435, 0.8236], ["O", 0.4081, 0.6999, 0.4791], ["N", 0.9881, 0.0471, 0.4772], ["O", 0.4668, 0.0483, 0.7691], ["O", 0.5725, 0.8724, 0.3925], ["Er", 0.6559, 0.9582, 0.2431], ["O", 0.2603, 0.0218, 0.1014], ["N", 0.7864, 0.1007, 0.142], ["O", 0.0647, 0.8762, 0.3404], ["Er", 0.008, 0.8292, 0.5211], ["O", 0.9431, 0.6836, 0.202], ["N", 0.8439, 0.5277, 0.3687], ["O", 0.5317, 0.6215, 0.8277], ["Si", 0.2207, 0.3341, 0.5774], ["N", 0.3322, 0.1355, 0.9169], ["Er", 0.519, 0.6686, 0.6429], ["N", 0.642, 0.6208, 0.0374], ["O", 0.5608, 0.4037, 0.462], ["Er", 0.6494, 0.4843, 0.3114], ["N", 0.1703, 0.4567, 0.6394], ["N", 0.971, 0.7677, 0.8746], ["O", 0.0006, 0.3561, 0.046], ["Si", 0.5452, 0.5539, 0.9503], ["Er", 0.3842, 0.8839, 0.1262], ["Er", 0.8787, 0.1275, 0.7152], ["Er", 0.7038, 0.8502, 0.5128], ["N", 0.6162, 0.1631, 0.2867], ["O", 0.8561, 0.7513, 0.415], ["O", 0.7293, 0.2474, 0.7538], ["Si", 0.0327, 0.6424, 0.8467], ["O", 0.5003, 0.4144, 0.2217], ["Er", 0.3199, 0.5466, 0.8274], ["Si", 0.7572, 0.0898, 0.9992], ["O", 0.4123, 0.574, 0.0004], ["N", 0.8638, 0.2013, 0.3319], ["O", 0.7028, 0.9717, 0.9616], ["Si", 0.3896, 0.6963, 0.3393], ["O", 0.8551, 0.9523, 0.7534], ["O", 0.2834, 0.5932, 0.3331], ["O", 0.4976, 0.2889, 0.6307], ["O", 0.1944, 0.4765, 0.1042], ["Si", 0.2811, 0.8424, 0.6872], ["Er", 0.9674, 0.1748, 0.146], ["O", 0.092, 0.0917, 0.2587], ["O", 0.0811, 0.6656, 0.4531], ["N", 0.4168, 0.1497, 0.3976], ["O", 0.9963, 0.5843, 0.7214], ["O", 0.0894, 0.3245, 0.2433], ["Si", 0.8538, 0.0934, 0.4318], ["O", 0.7589, 0.757, 0.8527], ["Er", 0.9556, 0.3679, 0.4022], ["Si", 0.0895, 0.0087, 0.3685], ["O", 0.4237, 0.9063, 0.9378], ["O", 0.8105, 0.3886, 0.9237], ["Si", 0.7658, 0.2615, 0.884], ["O", 0.5753, 0.0232, 0.5686], ["O", 0.3841, 0.9107, 0.6114], ["O", 0.3215, 0.3659, 0.8549], ["Si", 0.4547, 0.3965, 0.5517], ["Si", 0.8497, 0.6581, 0.3068], ["O", 0.3279, 0.3717, 0.487], ["N", 0.2013, 0.0428, 0.4588], ["Er", 0.8483, 0.5924, 0.5578], ["N", 0.4964, 0.6445, 0.2522], ["Si", 0.1259, 0.3615, 0.1141], ["O", 0.1723, 0.8132, 0.6097], ["O", 0.6569, 0.1993, 0.9602], ["O", 0.7848, 0.144, 0.5424], ["O", 0.8749, 0.7706, 0.6456], ["O", 0.2734, 0.2413, 0.6667], ["Er", 0.5951, 0.1949, 0.4913], ["Er", 0.1287, 0.7118, 0.283], ["Si", 0.0263, 0.4455, 0.683], ["Er", 0.5735, 0.3124, 0.0961], ["O", 0.3332, 0.7147, 0.7112], ["Er", 0.8427, 0.6839, 0.0166], ["N", 0.8657, 0.1578, 0.924], ["Si", 0.7464, 0.2134, 0.2398], ["O", 0.674, 0.6626, 0.5517], ["N", 0.9285, 0.4181, 0.5817], ["O", 0.5541, 0.4135, 0.9308], ["Si", 0.1047, 0.1244, 0.5448], ["Er", 0.3654, 0.514, 0.1721], ["O", 0.575, 0.8489, 0.709], ["N", 0.578, 0.8306, 0.1168], ["Si", 0.5996, 0.6968, 0.1611], ["N", 0.0225, 0.3649, 0.8097], ["N", 0.3941, 0.2106, 0.1556]]}, "structure_after_r2scan": {"lattice_angstrom": [[11.57, -0.007, -0.346], [-0.007, 11.807, -0.151], [-0.346, -0.151, 11.293]], "sites_fractional": [["O", 0.7123, 0.682, 0.2575], ["O", 0.4673, 0.0081, 0.237], ["O", 0.1736, 0.6158, 0.8911], ["Er", 0.2473, 0.2106, 0.355], ["N", 0.7178, 0.3416, 0.2005], ["Si", 0.3684, 0.0109, 0.8609], ["Er", 0.5987, 0.8206, 0.9189], ["O", 0.9611, 0.5454, 0.9473], ["Si", 0.475, 0.1446, 0.2818], ["Si", 0.302, 0.1478, 0.0659], ["O", 0.1821, 0.2378, 0.0513], ["O", 0.793, 0.967, 0.3905], ["N", 0.3051, 0.8169, 0.2845], ["N", 0.1232, 0.2598, 0.4982], ["O", 0.4162, 0.5121, 0.624], ["Si", 0.9477, 0.4065, 0.9209], ["Er", 0.454, 0.2703, 0.8093], ["Si", 0.5142, 0.9599, 0.6712], ["O", 0.2649, 0.9412, 0.7813], ["Si", 0.88, 0.8176, 0.7942], ["O", 0.0844, 0.1275, 0.6885], ["Er", 0.3932, 0.9545, 0.4151], ["Er", 0.2409, 0.6205, 0.5314], ["Er", 0.1827, 0.249, 0.8324], ["O", 0.4063, 0.7034, 0.4778], ["N", 0.9954, 0.0402, 0.4779], ["O", 0.4691, 0.0514, 0.7686], ["O", 0.5699, 0.8721, 0.3959], ["Er", 0.6511, 0.9608, 0.2505], ["O", 0.2646, 0.0222, 0.0974], ["N", 0.7594, 0.1023, 0.138], ["O", 0.062, 0.8713, 0.3372], ["Er", 0.008, 0.8272, 0.5167], ["O", 0.931, 0.6825, 0.2001], ["N", 0.8431, 0.5246, 0.3649], ["O", 0.5469, 0.6193, 0.82], ["Si", 0.223, 0.3377, 0.5824], ["N", 0.3384, 0.1402, 0.9191], ["Er", 0.5222, 0.6688, 0.6386], ["N", 0.6474, 0.6226, 0.0416], ["O", 0.5544, 0.416, 0.4541], ["Er", 0.6426, 0.4881, 0.308], ["N", 0.1747, 0.4619, 0.6425], ["N", 0.9796, 0.7585, 0.8916], ["O", 0.9917, 0.3453, 0.0466], ["Si", 0.5498, 0.5547, 0.946], ["Er", 0.3848, 0.8843, 0.1228], ["Er", 0.8917, 0.1203, 0.7246], ["Er", 0.7072, 0.8442, 0.516], ["N", 0.6203, 0.1604, 0.3152], ["O", 0.8583, 0.7446, 0.4236], ["O", 0.732, 0.2376, 0.7326], ["Si", 0.0402, 0.6357, 0.8601], ["O", 0.4958, 0.4306, 0.1952], ["Er", 0.3167, 0.5452, 0.8142], ["Si", 0.7357, 0.0942, 0.9886], ["O", 0.416, 0.5845, 0.9856], ["N", 0.8658, 0.1936, 0.3333], ["O", 0.6788, 0.982, 0.9351], ["Si", 0.3846, 0.7031, 0.3326], ["O", 0.8807, 0.9519, 0.7687], ["O", 0.2784, 0.6006, 0.322], ["O", 0.5055, 0.3043, 0.6333], ["O", 0.1833, 0.4678, 0.1154], ["Si", 0.2882, 0.8429, 0.6819], ["Er", 0.949, 0.1719, 0.1435], ["O", 0.0743, 0.0769, 0.2442], ["O", 0.0808, 0.6652, 0.4415], ["N", 0.4207, 0.1481, 0.4154], ["O", 0.0007, 0.5822, 0.7263], ["O", 0.0875, 0.3099, 0.2481], ["Si", 0.8591, 0.0853, 0.4323], ["O", 0.7661, 0.7696, 0.8614], ["Er", 0.9504, 0.366, 0.3985], ["Si", 0.0886, 0.0039, 0.3619], ["O", 0.4273, 0.91, 0.9358], ["O", 0.8071, 0.388, 0.9076], ["Si", 0.7572, 0.2612, 0.8707], ["O", 0.5897, 0.0201, 0.5792], ["O", 0.3897, 0.909, 0.6074], ["O", 0.3184, 0.3739, 0.8704], ["Si", 0.4547, 0.4018, 0.545], ["Si", 0.8459, 0.654, 0.309], ["O", 0.3228, 0.366, 0.4822], ["N", 0.2058, 0.047, 0.453], ["Er", 0.8506, 0.5934, 0.5593], ["N", 0.4868, 0.6537, 0.2428], ["Si", 0.1212, 0.3506, 0.119], ["O", 0.1794, 0.8087, 0.5954], ["O", 0.6424, 0.2088, 0.9394], ["O", 0.7975, 0.1329, 0.5484], ["O", 0.8823, 0.7714, 0.6521], ["O", 0.2871, 0.2537, 0.6789], ["Er", 0.6092, 0.1915, 0.5221], ["Er", 0.1238, 0.7138, 0.2723], ["Si", 0.0303, 0.446, 0.6829], ["Er", 0.5601, 0.3074, 0.0907], ["O", 0.3386, 0.7174, 0.7135], ["Er", 0.8429, 0.6745, 0.0144], ["N", 0.8529, 0.1597, 0.928], ["Si", 0.737, 0.2101, 0.2483], ["O", 0.6762, 0.6625, 0.5506], ["N", 0.9278, 0.4199, 0.5768], ["O", 0.5525, 0.4156, 0.9274], ["Si", 0.1104, 0.1229, 0.5465], ["Er", 0.3577, 0.5272, 0.1508], ["O", 0.5794, 0.8452, 0.7102], ["N", 0.5812, 0.8341, 0.1171], ["Si", 0.5976, 0.7016, 0.1626], ["N", 0.0265, 0.3641, 0.8097], ["N", 0.3962, 0.2118, 0.169]]}, "run_times": ["r²SCAN and HSE06 on the channel's crystal in our DFT code (4 atoms): 11 s on 16 vCPUs (Intel Xeon).", "melt, quench and vibrations of the glass with PET-MAD, 6 runs (111 atoms): 988 to 1,583 s each on 4 vCPUs (AMD EPYC, Intel Xeon).", "r²SCAN relaxation of the glass in our DFT code, 6 runs (111 atoms): 301 to 772 s each on 16 vCPUs (Intel Xeon).", "levels of the glass in our DFT code, once with HSE06 and twice with dielectric-dependent PBE0, 6 runs (111 atoms): 330 to 475 s each on 16 vCPUs (Intel Xeon).", "melt and quench of the insulator on the channel with PET-MAD, 10 runs (292 atoms): 829 to 1,209 s each on 16 vCPUs (AMD EPYC, Intel Xeon).", "r²SCAN relaxation of the stack in our DFT code, 10 runs (382 atoms): 463 to 908 s each on 16 vCPUs (Intel Xeon)."]}